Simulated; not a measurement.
{"formula": "Fe2VSe4", "space_group": "Cm", "property": "Bader charges", "method": {"name": "r²SCAN, with Bader's analysis of the density", "program": "our DFT code", "known_error": "In our tests on over 100 crystals, our DFT code's and VASP's mean charges of an element differed by 0.01 e in the median, and by about 0.3 e at most, in perchlorates, where our DFT code's match a calculation with all the electrons."}, "notes": ["Sites are numbered by element in the order of the structure's list, and are given only where an element's atoms differ by 0.05 e or more.", "A Bader charge is not an oxidation state: in a salt it's usually smaller, and in an alloy it also counts how the atoms share the space.", "Our own script averages the atoms' charges, and gives any maximum of the density on a bond between two like atoms of a non-metal or metalloid to those atoms.", "The remaining notes are on the crystal's structure and ground state.", "r²SCAN's large moments can open a gap in a chalcogenide or pnictide of Fe, Co or Ni that is really a metal, as FeSe is, though a real gap may also be over twice as wide.", "r²SCAN can choose the wrong magnetic order, or give one to a crystal that really has none."], "structure": {"cell": {"a": 13.228, "b": 3.636, "c": 6.335, "beta": 117.88}, "sites": [["Fe", "2a", 0, 0, 0], ["Fe", "2a", 0.2581, 0, 0.3185], ["V", "2a", 0.5026, 0, 0.5976], ["Se", "2a", 0.1387, 0, 0.8535], ["Se", "2a", 0.3677, 0, 0.7668], ["Se", "2a", 0.6174, 0, 0.3325], ["Se", "2a", 0.8871, 0, 0.2816]], "relaxed_in": "r²SCAN", "starting_structure": "a calculated one from the Materials Project"}, "values": {"mean_charges_e": {"Fe": 1.04, "V": 1.34, "Se": -0.85}, "charges_of_unlike_sites_e": {"Se1": -0.85, "Se2": -0.84, "Se3": -0.85, "Se4": -0.89}, "mean_basin_volumes_Å3": {"Fe": 11.1, "V": 10.6, "Se": 25.5}}, "ground_state": {"method": "r²SCAN", "program": "our DFT code", "energy_above_hull_meV_per_atom": 66, "magnetic_order": "antiferromagnetic"}, "run_times": {"this_property": ["Our DFT code, r²SCAN single point with Bader charges (14 atoms, 384 k-points, spin-polarised): 2.4 min on 16 vCPUs (Intel Xeon)."]}}